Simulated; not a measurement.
{"material": "amorphous SiO₂/largely crystalline HfO₂ with an oxide layer of 75% Po and 25% Ga", "family": "dipole layers between amorphous silica and largely crystalline hafnia", "design": {"dopant": "Po", "codopant": "Ga", "share": 25}, "added_cations_1e14_per_cm2": {"Ga": 1.81, "Po": 5.44}, "method": "Learned potentials made this structure. NEP89 quenched the two films, and PET-MAD relaxed them, and then, with every mass set to 25 u, melted the middle of the stack at 5000 K, held it at 3200 K for 4.5 ps, cooled it to 1400 K in 9 ps and then to 100 K, and relaxed it. r²SCAN at 500 eV (PAW, Γ point, dipole correction) then relaxed it for up to 12 steps, towards 0.12 eV/Å. Atoms tagged 0 stayed where the potentials put them, and those tagged 2 moved as one body. The undoped stacks' and crystalline oxides' values were calculated beforehand in the DFT code, with the same PAW files. A threshold shift is the vacuum step of a blank, which is the same stack with a layer of HfO₂, less this stack's.", "check_against_measurements": "This method missed its check: for six elements, differences between mean shifts were 0.32 V off, where 0.25 was allowed and predicting no change gives 0.44. That supports a large change's direction, and not its size. The other quantities are unchecked. No measured shift was compared for Ga. No measured shift was compared for Po.", "limits": "There is no silicon channel, gate metal or fixed charge, and the layer was put at the interface by hand. The potentials have no explicit long-range electrostatics. PET-MAD's energies favour large dipoles more than r²SCAN's do, so it probably exaggerates differences between layers. The slab's free faces can set its gap. The melt's height is fixed by an assumed volume for each oxide, which the added thickness mostly repeats.", "note": "This is one small glass. Its step scatters from glass to glass by 0.6 to 1.2 V, depending on the layer, so only the mean of many is a prediction. A state's shares are as the DFT code divides it among the atoms, and another division would give other shares.", "zero_of_the_shifts": "The blank only adds HfO₂ to HfO₂, which should shift nothing, yet its vacuum step lies 0.26 ± 0.05 V from that of the stack with no layer, for an unknown cause. So the zero of these shifts is unsure by about that much, and those from the blank were mostly more negative than the measured ones.", "threshold_shift_of_all_cells_V": {"mean": -0.705, "standard_error": 0.066, "cells": 123, "mean_from_the_stack_with_no_layer": -0.446}, "r2SCAN": {"vacuum_step_hafnia_less_silica_eV": -0.701, "slab_gap_eV": 3.015, "highest_filled_state_shares": {"O": 0.95, "Si": 0.0, "Hf": 0.05, "Ga": 0.0, "Po": 0.0}, "lowest_empty_state_shares": {"O": 0.48, "Si": 0.01, "Hf": 0.06, "Ga": 0.0, "Po": 0.45}, "threshold_shift_V": -0.694, "largest_force_left_eV_per_angstrom": 0.078, "dopants": {"Ga": {"effective_coordination_number": 4.29, "oxygen_bond_angstrom": 1.876, "share_of_its_oxygens_on_Si": 0.33, "share_of_its_oxygens_on_Hf": 0.67}, "Po": {"effective_coordination_number": 3.72, "oxygen_bond_angstrom": 2.081, "share_of_its_oxygens_on_Si": 0.33, "share_of_its_oxygens_on_Hf": 0.44}}, "Si_O_Si_bridges": 43, "oxygens_on_one_Si": 10, "O_O_bonds": 0}, "structure_from_the_learned_potentials": {"cell_angstrom": [10.5, 10.5, 29.0], "elements": "O O Si O Si O O O O O Si Si O O O O O O O Si O O Si O O O O O Si O O O O Si O Si O Si O O Si O O O Si O O O Si O Si Si Si Si Si O O O O O O O O O Si Si Si Si O Si O Si O O O Hf O O O O O O O Hf Hf O O O O O Hf Hf O O O O O O Hf Hf O O Hf O Hf O O Hf Hf O Hf Hf O O Hf O Hf O O Hf O O O O O O Hf O Hf O O Hf O O O Hf O Hf Hf O O Hf Hf O Ga Po O O Po O O O O O Po O O O O O O Po Po O O Po Ga", "tags": "11101100100001111100010011001010101110101001101101000000001100000111111121221212111222211121221111211111122112211222122221212222112211121122211211111111111111111111111", "positions_angstrom": [[2.754, 3.495, 11.624], [10.237, 4.592, 9.294], [1.258, 0.684, 9.117], [2.556, 7.418, 8.499], [2.574, 1.909, 11.835], [5.301, 2.48, 13.234], [2.048, 0.667, 7.672], [3.734, 3.728, 5.739], [1.312, 9.624, 9.609], [0.396, 8.59, 7.455], [4.088, 7.032, 8.149], [5.14, 9.681, 6.62], [4.251, 5.845, 7.061], [4.734, 7.774, 14.191], [3.374, 1.419, 16.082], [7.216, 4.102, 12.273], [0.242, 7.224, 9.703], [0.901, 5.396, 11.517], [7.866, 5.01, 7.35], [4.957, 4.532, 6.423], [5.914, 10.472, 7.821], [8.175, 0.008, 9.172], [1.022, 4.642, 8.312], [4.654, 8.32, 7.359], [3.955, 1.093, 11.54], [6.532, 8.734, 9.935], [7.579, 8.41, 7.65], [7.849, 2.363, 8.089], [6.156, 3.825, 13.444], [9.134, 9.117, 5.578], [9.733, 3.069, 17.907], [1.551, 3.405, 7.4], [7.104, 4.353, 9.698], [1.189, 8.236, 8.803], [5.088, 10.326, 13.57], [10.312, 5.819, 10.409], [4.892, 8.374, 11.77], [7.139, 3.821, 8.169], [3.476, 5.99, 11.595], [9.204, 5.132, 5.207], [2.393, 4.954, 11.026], [6.347, 9.361, 5.544], [3.873, 10.435, 5.947], [2.275, 4.907, 9.366], [5.525, 8.821, 13.187], [7.524, 7.031, 5.463], [6.483, 6.4, 11.374], [8.825, 2.058, 10.645], [2.306, 0.413, 6.089], [10.324, 1.299, 8.647], [7.704, 5.474, 5.801], [7.001, 9.549, 8.645], [0.225, 5.644, 5.594], [2.143, 3.384, 5.859], [7.676, 8.526, 6.025], [5.615, 3.677, 7.64], [6.231, 4.824, 5.394], [2.024, 1.841, 5.355], [4.901, 6.755, 9.471], [6.587, 0.758, 11.658], [0.423, 7.21, 5.138], [0.58, 5.734, 7.188], [1.295, 9.807, 5.423], [1.266, 4.502, 5.03], [0.193, 8.676, 5.863], [5.681, 7.555, 10.616], [7.43, 5.136, 11.057], [8.794, 1.5, 9.114], [8.875, 5.843, 11.098], [5.242, 1.058, 12.501], [1.653, 1.446, 10.525], [2.105, 1.831, 15.141], [9.133, 6.795, 22.136], [0.37, 0.151, 20.325], [7.384, 9.547, 23.909], [5.636, 8.258, 23.53], [3.851, 8.153, 20.224], [2.138, 4.275, 21.946], [8.197, 8.5, 18.0], [3.887, 1.865, 23.968], [5.519, 7.871, 18.36], [6.426, 9.016, 15.864], [2.08, 2.497, 18.333], [9.14, 3.016, 23.534], [0.385, 0.431, 22.435], [5.641, 4.266, 21.949], [0.389, 1.865, 23.963], [3.919, 6.604, 16.576], [0.133, 8.206, 19.696], [9.128, 5.889, 18.696], [9.134, 8.259, 23.528], [8.973, 9.403, 19.829], [3.881, 9.549, 23.904], [7.385, 7.107, 23.956], [9.253, 0.267, 18.259], [3.866, 0.162, 20.134], [7.305, 5.37, 20.359], [5.314, 2.825, 17.831], [7.385, 5.676, 22.429], [3.787, 1.37, 18.281], [8.653, 1.929, 13.651], [0.68, 5.407, 20.118], [5.57, 9.378, 19.857], [7.29, 0.08, 20.28], [2.062, 9.194, 19.815], [3.882, 7.109, 23.955], [3.885, 4.304, 23.901], [9.142, 4.098, 19.75], [7.459, 10.362, 17.226], [0.381, 9.55, 23.9], [3.884, 5.678, 22.429], [7.313, 6.777, 18.83], [5.536, 0.038, 18.064], [7.389, 1.863, 23.97], [3.886, 0.431, 22.442], [0.387, 4.306, 23.897], [2.229, 3.931, 19.814], [5.639, 9.517, 21.951], [2.136, 6.797, 22.132], [5.64, 3.013, 23.536], [2.138, 1.545, 22.147], [2.162, 7.661, 18.428], [5.635, 6.791, 22.139], [2.406, 5.916, 14.401], [2.133, 9.521, 21.946], [9.138, 4.27, 21.946], [2.138, 3.017, 23.532], [5.638, 1.542, 22.154], [0.396, 1.444, 18.719], [5.657, 5.355, 18.427], [9.136, 1.545, 22.15], [7.387, 0.428, 22.442], [7.518, 2.935, 19.761], [7.335, 8.056, 20.309], [2.018, 10.486, 18.242], [2.134, 8.261, 23.525], [0.322, 2.869, 20.151], [5.778, 3.812, 19.872], [0.384, 5.68, 22.424], [7.39, 4.303, 23.904], [9.129, 9.52, 21.949], [2.008, 5.252, 16.154], [3.872, 6.646, 18.819], [0.386, 7.11, 23.951], [3.811, 6.148, 13.372], [8.182, 8.068, 14.927], [4.011, 2.757, 19.93], [0.789, 0.862, 15.563], [8.585, 0.699, 12.2], [3.865, 5.335, 20.361], [8.73, 9.867, 15.621], [1.642, 3.359, 15.511], [7.619, 1.704, 16.547], [5.205, 5.056, 13.806], [5.603, 4.329, 16.514], [0.501, 6.295, 16.796], [2.204, 1.66, 13.432], [2.424, 8.92, 15.092], [10.209, 8.325, 14.335], [7.17, 8.661, 13.196], [6.922, 3.617, 14.862], [4.273, 8.588, 16.138], [0.643, 9.308, 15.95], [7.589, 4.603, 17.005], [2.706, 4.993, 18.104], [8.822, 3.164, 16.007], [0.398, 6.644, 18.668]]}, "structure_after_r2SCAN": {"cell_angstrom": [10.5, 10.5, 29.0], "elements": "O O Si O Si O O O O O Si Si O O O O O O O Si O O Si O O O O O Si O O O O Si O Si O Si O O Si O O O Si O O O Si O Si Si Si Si Si O O O O O O O O O Si Si Si Si O Si O Si O O O Hf O O O O O O O Hf Hf O O O O O Hf Hf O O O O O O Hf Hf O O Hf O Hf O O Hf Hf O Hf Hf O O Hf O Hf O O Hf O O O O O O Hf O Hf O O Hf O O O Hf O Hf Hf O O Hf Hf O Ga Po O O Po O O O O O Po O O O O O O Po Po O O Po Ga", "tags": "11101100100001111100010011001010101110101001101101000000001100000111111121221212111222211121221111211111122112211222122221212222112211121122211211111111111111111111111", "positions_angstrom": [[2.686, 3.457, 11.563], [10.226, 4.584, 9.279], [1.195, 0.669, 9.061], [2.556, 7.418, 8.499], [2.442, 1.874, 11.716], [4.994, 2.561, 12.88], [2.048, 0.667, 7.672], [3.734, 3.728, 5.739], [1.29, 9.63, 9.602], [0.396, 8.59, 7.455], [4.088, 7.032, 8.149], [5.14, 9.681, 6.62], [4.251, 5.845, 7.061], [4.485, 7.769, 14.063], [3.06, 1.327, 15.909], [7.101, 4.151, 12.292], [0.232, 7.221, 9.696], [0.877, 5.382, 11.49], [7.866, 5.01, 7.35], [4.957, 4.532, 6.423], [5.914, 10.472, 7.821], [8.164, -0.0, 9.201], [1.022, 4.642, 8.312], [4.654, 8.32, 7.359], [3.775, 0.989, 11.37], [6.532, 8.74, 9.935], [7.579, 8.41, 7.65], [7.849, 2.363, 8.089], [5.906, 3.813, 13.314], [9.134, 9.117, 5.578], [9.325, 2.849, 17.707], [1.551, 3.405, 7.4], [7.088, 4.35, 9.702], [1.189, 8.236, 8.803], [4.957, 10.382, 13.449], [10.285, 5.814, 10.394], [4.796, 8.409, 11.687], [7.139, 3.821, 8.169], [3.454, 5.958, 11.535], [9.204, 5.132, 5.207], [2.36, 4.929, 10.994], [6.347, 9.361, 5.544], [3.873, 10.435, 5.947], [2.271, 4.909, 9.342], [5.353, 8.842, 13.149], [7.524, 7.031, 5.463], [6.468, 6.437, 11.374], [8.851, 2.025, 10.643], [2.306, 0.413, 6.089], [10.27, 1.253, 8.538], [7.704, 5.474, 5.801], [7.001, 9.549, 8.645], [0.225, 5.644, 5.594], [2.143, 3.384, 5.859], [7.676, 8.526, 6.025], [5.615, 3.677, 7.64], [6.231, 4.824, 5.394], [2.024, 1.841, 5.355], [4.92, 6.747, 9.453], [6.489, 0.834, 11.558], [0.423, 7.21, 5.138], [0.58, 5.734, 7.188], [1.295, 9.807, 5.423], [1.266, 4.502, 5.03], [0.193, 8.676, 5.863], [5.656, 7.576, 10.606], [7.389, 5.153, 11.058], [8.783, 1.487, 9.101], [8.854, 5.816, 11.099], [5.075, 1.058, 12.32], [1.489, 1.499, 10.431], [1.818, 1.745, 14.947], [8.705, 6.492, 21.898], [-0.017, -0.14, 20.092], [6.956, 9.245, 23.672], [5.208, 7.956, 23.292], [3.438, 7.864, 19.977], [1.71, 3.973, 21.708], [7.796, 8.233, 17.689], [3.459, 1.562, 23.73], [5.098, 7.628, 18.072], [6.045, 8.956, 15.687], [1.65, 2.244, 18.131], [8.712, 2.714, 23.296], [-0.043, 0.129, 22.197], [5.213, 3.964, 21.711], [-0.039, 1.563, 23.725], [3.613, 6.347, 16.345], [-0.265, 7.93, 19.426], [8.732, 5.625, 18.47], [8.706, 7.957, 23.29], [8.569, 9.092, 19.589], [3.453, 9.247, 23.666], [6.957, 6.805, 23.718], [8.862, 0.017, 18.084], [3.42, -0.123, 19.901], [6.884, 5.095, 20.097], [4.937, 2.576, 17.654], [6.957, 5.374, 22.192], [3.385, 1.16, 18.087], [8.576, 1.952, 13.583], [0.27, 5.148, 19.866], [5.151, 9.098, 19.631], [6.862, -0.216, 19.965], [1.658, 8.934, 19.574], [3.454, 6.807, 23.718], [3.457, 4.002, 23.664], [8.721, 3.836, 19.545], [7.06, 10.252, 17.081], [-0.047, 9.248, 23.662], [3.456, 5.376, 22.192], [6.917, 6.472, 18.529], [5.067, -0.223, 17.841], [6.961, 1.56, 23.733], [3.458, 0.129, 22.204], [-0.041, 4.003, 23.659], [1.803, 3.678, 19.595], [5.211, 9.215, 21.713], [1.708, 6.495, 21.894], [5.212, 2.711, 23.298], [1.71, 1.243, 21.91], [1.768, 7.43, 18.133], [5.207, 6.489, 21.902], [2.11, 5.892, 14.178], [1.705, 9.219, 21.708], [8.71, 3.968, 21.708], [1.71, 2.714, 23.294], [5.21, 1.24, 21.916], [-0.031, 1.219, 18.543], [5.206, 5.102, 18.211], [8.708, 1.243, 21.912], [6.959, 0.126, 22.205], [7.107, 2.662, 19.522], [6.922, 7.764, 20.007], [1.599, 10.225, 17.967], [1.706, 7.959, 23.287], [-0.103, 2.605, 19.976], [5.37, 3.543, 19.654], [-0.044, 5.378, 22.186], [6.962, 4.001, 23.666], [8.701, 9.218, 21.711], [1.654, 5.168, 15.904], [3.45, 6.364, 18.584], [-0.042, 6.807, 23.714], [3.626, 6.178, 13.322], [7.991, 8.033, 14.867], [3.585, 2.495, 19.719], [0.49, 0.774, 15.319], [8.441, 0.7, 12.154], [3.426, 5.058, 20.121], [8.368, 9.862, 15.483], [1.35, 3.275, 15.273], [7.232, 1.591, 16.424], [5.018, 5.06, 13.795], [5.159, 4.065, 16.324], [0.058, 6.089, 16.525], [1.996, 1.572, 13.269], [2.195, 8.906, 14.976], [9.929, 8.335, 14.175], [6.994, 8.666, 13.156], [6.506, 3.281, 14.724], [4.03, 8.4, 16.099], [0.447, 9.268, 15.794], [7.123, 4.544, 16.743], [2.276, 4.752, 17.856], [8.413, 3.037, 15.825], [-0.015, 6.376, 18.403]]}, "run_times": ["melt and quench of 2 cells with the learned potential PET-MAD, 64 runs (167 atoms): 2,151 to 11,276 s each on 4 vCPUs (AMD EPYC, Intel Xeon).", "r²SCAN relaxation, 127 runs (167 atoms): 520 to 3,984 s each on 16 vCPUs (AMD EPYC, Intel Xeon).", "HSE06 single point, 4 runs (167 atoms): 663 to 1,108 s each on 16 vCPUs (AMD EPYC, Intel Xeon)."]}